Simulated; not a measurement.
{"formula": "C26H36N2O6P2", "space_group": "P-1", "property": "spin–orbit splittings at the band edges", "method": {"name": "r²SCAN with spin–orbit coupling", "program": "dft", "known_error": "In our tests on 11 semiconductors with no atom heavier than tellurium, r²SCAN's split-off energies were typically 5% under the measured ones (in Carrier and Wei, arXiv:cond-mat/0403409), while its gaps are usually too narrow, and its spin splittings have had only one test against measurement (Sakano et al., arXiv:1205.3005)."}, "notes": ["The bands, and so the gap, were made self-consistent with spin–orbit coupling, with no atom moved.", "The crystal has an inversion, which with time reversal keeps every level twofold, so no band's spins are split.", "Coordinates of k are in the reciprocal axes of the conventional cell.", "The remaining notes are on the crystal's structure and ground state.", "In a crystal of molecules, the gap in r²SCAN+rVV10 was typically 35 to 45% narrower than by G₀W₀ in our tests."], "values": {"r²SCAN_gap_without_the_coupling_eV": 4.58, "r²SCAN_gap_with_the_coupling_eV": 4.58, "valence_top_at": "zone-boundary point k = (0.5, 0.5, 0)", "conduction_bottom_at": "near k = (0.46, 0.04, −0.17)", "valence_spin_splitting_meV": 0, "valence_spin_splitting_coefficient_α_eV_Å": 0, "conduction_spin_splitting_meV": 0, "conduction_spin_splitting_coefficient_α_eV_Å": 0}, "structure": {"cell": {"a": 6.182, "b": 10.415, "c": 11.441, "alpha": 64.72, "beta": 87.22, "gamma": 72.57}, "sites": [["C", "2i", 0.01, 0.1908, 0.2255], ["C", "2i", 0.0565, 0.1412, 0.1291], ["C", "2i", 0.1104, 0.0969, 0.3514], ["C", "2i", 0.1464, 0.4197, 0.6596], ["C", "2i", 0.2004, 0.2176, 0.5937], ["C", "2i", 0.2033, 0.9992, 0.1579], ["C", "2i", 0.2424, 0.1548, 0.83], ["C", "2i", 0.256, 0.9542, 0.3807], ["C", "2i", 0.2822, 0.2573, 0.6941], ["C", "2i", 0.3039, 0.9047, 0.2838], ["C", "2i", 0.3395, 0.4524, 0.0927], ["C", "2i", 0.4471, 0.3687, 0.013], ["C", "2i", 0.4638, 0.7513, 0.3164], ["H", "2i", -0.0351, 0.434, 0.6668], ["H", "2i", -0.022, 0.2127, 0.0307], ["H", "2i", 0.0163, 0.2383, 0.5932], ["H", "2i", 0.1044, 0.6985, 0.7964], ["H", "2i", 0.0722, 0.1344, 0.427], ["H", "2i", 0.0599, 0.1747, 0.8386], ["H", "2i", 0.1726, 0.492, 0.5608], ["H", "2i", 0.1738, 0.533, 0.0435], ["H", "2i", 0.2374, 0.9603, 0.0829], ["H", "2i", 0.2413, 0.2826, 0.4965], ["H", "2i", 0.2785, 0.0991, 0.6189], ["H", "2i", 0.3153, 0.1727, 0.9046], ["H", "2i", 0.319, 0.038, 0.8489], ["H", "2i", 0.3304, 0.8794, 0.4795], ["H", "2i", 0.3117, 0.3748, 0.1882], ["H", "2i", 0.3255, 0.323, 0.9913], ["H", "2i", 0.4023, 0.7242, 0.9309], ["H", "2i", 0.4457, 0.6754, 0.4157], ["P", "2i", 0.4704, 0.466, 0.7533], ["O", "2i", 0.2109, 0.4721, 0.7478], ["O", "2i", 0.397, 0.6999, 0.2269], ["O", "2i", 0.4663, 0.4183, 0.3589], ["N", "2i", 0.4896, 0.5299, 0.1088]], "relaxed_in": "r²SCAN+rVV10", "starting_structure": "a measured one from the Crystallography Open Database"}, "ground_state": {"method": "r²SCAN+rVV10", "program": "dft", "energy_above_hull_meV_per_atom": 155, "magnetic_order": "none"}, "notes_on_the_results": {"notes": ["Without the coupling, neither edge is a threefold level that lies clear of the other bands, so no split-off energy is given.", "The remaining notes are on the crystal's structure and ground state.", "Its volume ends 6% smaller than in the measured structure from which it began. The calculation leaves out thermal and zero-point expansion."]}, "run_times": {"this_property": ["r²SCAN single point, 2 runs (72 atoms): 10 s (24 k-points) and 27 s (72 k-points) on 16 vCPUs (Intel Xeon).", "r²SCAN single point with band energies, 3 runs (72 atoms, 24 k-points): from 13 s (bands at 37 k-points) to 32 s (bands at 82 k-points) on 16 vCPUs (AMD EPYC), summing to 58 s.", "r²SCAN+SOC single point with band energies (72 atoms, 24 k-points, with a search for the band edges over many further k-points): 33 s on 16 vCPUs (AMD EPYC).", "Together these used 34 vCPU-minutes."]}}